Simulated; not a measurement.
{"formula": "Mg2OSe", "space_group": "Pmmn", "property": "infrared spectrum", "method": {"name": "r²SCAN, from the harmonic vibrations at Γ and the Born charges", "program": "dft", "known_error": "In our tests of r²SCAN on 200 measured infrared and Raman lines of 41 crystals, half of the frequencies were within 1.6% and nine in ten within 7%, soft ones worst, but no intensity was compared with a measurement."}, "notes": ["By symmetry, the optical modes are 4Ag + 4B2g + 4B3g, seen in Raman spectra alone; and 3B1u + 3B2u + 3B3u, seen in infrared spectra alone.", "Only a few kinds of bond are examined in naming a mode's motion, so it may also stretch others.", "The lines are at their harmonic, transverse frequencies. Stability away from Γ wasn't calculated. Intensities are areas, averaged over directions and for a mole of the formula as it's written. A relative one has the largest as 100, and is null where symmetry forbids the line. Brackets give the direction of the field that is absorbed. Only the main shares of the kinetic energy are given.", "The remaining notes are on the crystal's structure and ground state.", "The gap in r²SCAN is typically 20 to 30% too narrow, by our tests."], "values": {"infrared_active_lines": 9, "strongest_line_cm-1": 478, "its_intensity_km_per_mol": 685, "total_intensity_km_per_mol": 2521, "highest_polar_longitudinal_frequency_cm-1": 617, "lines": [{"frequency_cm-1": 100, "symmetry": "B2g", "relative_intensity": null, "raman_active": true, "kinetic_energy": "Se 70%, Mg 30%"}, {"frequency_cm-1": 112, "symmetry": "B3g", "relative_intensity": null, "raman_active": true, "kinetic_energy": "Se 81%, Mg 19%"}, {"frequency_cm-1": 112, "symmetry": "B3u (∥ a)", "relative_intensity": 2, "raman_active": false, "kinetic_energy": "Mg 60%, Se 22%, O 18%"}, {"frequency_cm-1": 155, "symmetry": "B1u (∥ c)", "relative_intensity": 30, "raman_active": false, "kinetic_energy": "Mg 54%, Se 41%"}, {"frequency_cm-1": 156, "symmetry": "Ag", "relative_intensity": null, "raman_active": true, "kinetic_energy": "Se 93%"}, {"frequency_cm-1": 163, "symmetry": "B2u (∥ b)", "relative_intensity": 8, "raman_active": false, "kinetic_energy": "Mg 43%, Se 39%, O 19%"}, {"frequency_cm-1": 187, "symmetry": "B3u (∥ a)", "relative_intensity": 40, "raman_active": false, "kinetic_energy": "Mg 77%, Se 23%"}, {"frequency_cm-1": 191, "symmetry": "B2g", "relative_intensity": null, "raman_active": true, "kinetic_energy": "Mg 70%, Se 30%"}, {"frequency_cm-1": 221, "symmetry": "Ag", "relative_intensity": null, "raman_active": true, "kinetic_energy": "Mg 95%"}, {"frequency_cm-1": 221, "symmetry": "B3g", "relative_intensity": null, "raman_active": true, "kinetic_energy": "Mg 81%, Se 19%"}, {"frequency_cm-1": 225, "symmetry": "B2u (∥ b)", "relative_intensity": 42, "raman_active": false, "kinetic_energy": "Mg 90%"}, {"frequency_cm-1": 261, "symmetry": "Ag", "relative_intensity": null, "raman_active": true, "kinetic_energy": "Mg 84%"}, {"frequency_cm-1": 336, "symmetry": "B2g", "relative_intensity": null, "raman_active": true, "kinetic_energy": "Mg 92%"}, {"frequency_cm-1": 337, "symmetry": "B1u (∥ c)", "relative_intensity": 8, "raman_active": false, "kinetic_energy": "Mg 93%"}, {"frequency_cm-1": 392, "symmetry": "B3u (∥ a)", "relative_intensity": 70, "raman_active": false, "kinetic_energy": "O 71%, Mg 28%", "motion": "stretches Mg–O"}, {"frequency_cm-1": 402, "symmetry": "B3g", "relative_intensity": null, "raman_active": true, "kinetic_energy": "Mg 78%, O 22%"}, {"frequency_cm-1": 434, "symmetry": "B2g", "relative_intensity": null, "raman_active": true, "kinetic_energy": "O 91%", "motion": "stretches Mg–O"}, {"frequency_cm-1": 470, "symmetry": "Ag", "relative_intensity": null, "raman_active": true, "kinetic_energy": "O 85%", "motion": "stretches Mg–O"}, {"frequency_cm-1": 478, "symmetry": "B1u (∥ c)", "relative_intensity": 100, "raman_active": false, "kinetic_energy": "O 78%, Mg 19%", "motion": "stretches Mg–O"}, {"frequency_cm-1": 505, "symmetry": "B2u (∥ b)", "relative_intensity": 68, "raman_active": false, "kinetic_energy": "O 66%, Mg 34%", "motion": "stretches Mg–O"}, {"frequency_cm-1": 553, "symmetry": "B3g", "relative_intensity": null, "raman_active": true, "kinetic_energy": "O 78%, Mg 22%", "motion": "stretches Mg–O"}]}, "structure": {"origin_choice": 2, "cell": {"a": 3.684, "b": 4.047, "c": 8.092}, "sites": [["Mg", "2a", 0.25, 0.25, 0.1697], ["Mg", "2b", 0.25, 0.75, 0.4538], ["O", "2a", 0.25, 0.25, 0.4237], ["Se", "2a", 0.25, 0.25, 0.8339]], "relaxed_in": "r²SCAN", "starting_structure": "a calculated one from the Alexandria database"}, "ground_state": {"method": "r²SCAN", "program": "dft", "energy_above_hull_meV_per_atom": 71, "magnetic_order": "none"}, "notes_on_the_results": {"notes": ["The Born charges, as means over directions and each element's atoms, are 2.28 for Mg, −2.40 for O and −2.15 for Se. A line's dipole needn't follow from the mean Born charges, since their principal values run from 1.77 to 2.76 for Mg."]}, "run_times": {"this_property": ["r²SCAN DFPT Γ-point phonons, permittivity and Born charges with their ground state (8 atoms, 72 k-points, 500-point k-mesh for the density and further k-points of its own for the field's response): 26 s on 16 vCPUs (AMD EPYC)."]}}